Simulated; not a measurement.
{"formula": "YTi2CoIr", "space_group": "I4mm", "property": "electric field gradients and quadrupole couplings", "method": {"name": "r²SCAN", "program": "dft", "known_error": "These runs use's own PAW data, which differ from the ground state's."}, "notes": ["The gradients are for atoms at rest. Vzz is the tensor's principal value of largest size. A coupling is the size of eQVzz/h, for the isotope's tabulated quadrupole moment Q (Stone, IAEA, INDC(NDS)-0833, 2021).", "Spin–orbit coupling is left out, which can move the gradients at and beside Ir. In our tests it moved some heavy elements' by next to nothing, and Bi's in Bi₂Se₃ by over half.", "The remaining notes are on the crystal's structure and ground state.", "r²SCAN puts the magnetic metals Cr, Fe and Co too low in energy beside many of their compounds, so one that has been made can seem unstable, most of all where that element is among its competing phases."], "caution": "Some of these results are doubtful; see the notes after them.", "values": {"sites": {"Y": {"Vzz_1e21_V_per_m2": 5.23, "asymmetry": 0.0}, "Ti": {"Vzz_1e21_V_per_m2": 3.68, "asymmetry": 0.03, "isotope": "49Ti", "quadrupole_coupling_size_MHz": 22.0, "highest_NQR_line_MHz": 4.71}, "Co": {"Vzz_1e21_V_per_m2": -4.05, "asymmetry": 0.0, "isotope": "59Co", "quadrupole_coupling_size_MHz": 41.1, "highest_NQR_line_MHz": 8.82}, "Ir": {"Vzz_1e21_V_per_m2": -9.66, "asymmetry": 0.0, "Vzz_axis": "along c (towards a neighbouring Co)", "isotope": "191Ir", "quadrupole_coupling_size_MHz": 191, "highest_NQR_line_MHz": 95.3}}}, "structure": {"cell": {"a": 4.188, "c": 10.197}, "sites": [["Y", "2a", 0, 0, 0], ["Ti", "4b", 0, 0.5, 0.2494], ["Co", "2a", 0, 0, 0.6286], ["Ir", "2a", 0, 0, 0.3952]], "relaxed_in": "r²SCAN", "starting_structure": "a calculated one from the Open Quantum Materials Database"}, "ground_state": {"method": "r²SCAN", "program": "dft", "energy_above_hull_meV_per_atom": 94, "magnetic_order": "none"}, "notes_on_the_results": {"notes": ["By Löwdin's projections in the DFT code, Ir's d orbitals hold 8.05 electrons, and dxy + dx²−y² − (dxz + dyz)/2 − dz² is +0.06, with z along the axis of Vzz. These counts move charge from anions to cations, so they compare only between sites with like neighbours, and to about 0.03 electron. A positive imbalance makes Vzz more positive, but uneven p orbitals, which aren't counted, often outweigh it.", "The gradient at Ir is less sure than the known error says.", "At Y, Ti and Co, a coarser mesh of k-points may change the gradient by up to a quarter, or by 0.04 × 10²¹ V/m² where it is small."]}, "run_times": {"this_property": ["r²SCAN single point with electric field gradients (5 atoms, 4,608 k-points): 1.9 min on 4 vCPUs (Intel Xeon).", "r²SCAN single point with electric field gradients on a coarser k-mesh as a check (5 atoms, 2,025 k-points): 26 s on 4 vCPUs (Intel Xeon).", "r²SCAN single point (5 atoms, 972 k-points): 18 s on 4 vCPUs (AMD EPYC).", "Together these used 11 vCPU-minutes."]}}